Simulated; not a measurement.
{"formula": "C", "space_group": "P6_3/mmc", "property": "the elastic constants, and the bulk, shear and Young's moduli", "method": {"name": "small strains, starting from the crystal as relaxed in r²SCAN", "program": "our DFT code", "run_in": "r²SCAN", "as_run": ["Our DFT code strained the relaxed crystal, in r²SCAN."], "by_quantity": ["bulk modulus: r²SCAN, Hill's mean"], "in_general": "The cell is strained slightly along each independent direction, its atoms are relaxed, and the elastic constants are read from the stresses, in the ground state's own method and magnetic order. The moduli are Hill's means for a dense polycrystal at 0 K. They say how a perfect crystal gives at first, and nothing of when it yields or breaks. Our DFT code, VASP or ABINIT gives the forces and stresses, and our own scripts fit the constants to them. Outside our DFT code they also relax the atoms, and they correct VASP's stress for its cutoff."}, "notes": ["Our DFT code strained the relaxed crystal, in r²SCAN."], "caution": "Some of these results are doubtful; see the notes after them.", "structure": {"cell": {"a": 2.456, "c": 7.058}, "sites": [["C", "2b", 0, 0, 0.25], ["C", "2c", "1/3", "2/3", 0.25]], "relaxed_in": "r²SCAN", "starting_structure": "a measured one from the Crystallography Open Database"}, "values": {"bulk_modulus_in_GPa": 147, "shear_modulus_in_GPa": 111, "Young's_modulus_in_GPa": 266}, "notes_on_the_results": {"notes": ["Elastic constants in GPa (atoms relaxed under strains of about 2%, x along a and y in the plane of a and b): C₁₁ = 1045, C₁₂ = 180, C₁₃ = −2.5, C₃₃ = 21.6, C₄₄ = 2.3.", "A polycrystal, by Hill's mean: bulk modulus 147 GPa, shear modulus 111 GPa, Young's modulus 266 GPa, Poisson's ratio 0.20. The crystal is so anisotropic that the mean is only a rough guide, since Reuss's and Voigt's bounds put the bulk modulus between 20.7 and 273 GPa and the shear modulus between 5.3 and 216 GPa."]}, "run_times": {"this_calculation": ["Our DFT code, r²SCAN relaxation in a fixed cell for the elastic constants, 4 runs (4 atoms, 9,900 k-points): from 2 s (1 step) to 64 s (7 steps) on 16 vCPUs, summing to 2.2 min."]}}